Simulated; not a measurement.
{"formula": "TbFe6Ga6", "space_group": "Immm", "property": "relaxed structure and formation energy", "method": {"name": "r²SCAN", "program": "our DFT code", "known_error": "On magnetic metals in our tests, it missed measured formation enthalpies by 0.08 eV per atom and volumes by 2% on average. Its competing phases and elements may have used one too. Put on one zero, their energies agreed within 0.13 meV per atom in nine of ten, but about one magnetic run in fifty ended in another state."}, "notes": ["A learned potential took the relaxation's first steps, and DFT finished it. No distortion of lower symmetry was looked for, except any that an order of spins or orbitals brings, so the crystal may be unstable against one.", "The hull is built from a list of measured and predicted phases of these elements, in the same method. Most of those were relaxed by a learned potential and then loosely by DFT, which in a few left the potential's cell as it was.", "The states at the Fermi level are averaged over about 0.1 eV.", "A label such as Fe1 counts that element's sites, in the structure's order.", "Our list of phases has no other structure of this formula, so none was compared.", "Tb is calculated as trivalent, with its 4f electrons held in the core, so their moment and levels are left out. Its PAW file is pslibrary's, regenerated with an added f projector that was set by agreement with VASP.", "Holding 4f in the core leaves false steps in formation energy from one lanthanide to the next. The energy above the hull mostly cancels these steps. r²SCAN puts the magnetic metals Cr, Fe and Co too low in energy beside many of their compounds, so one that has been made can seem unstable, most of all where that element is among its competing phases. In our tests, the formation energies of CoSb, Co₂P, Zr₂Co, HfCo₂, FeGe, FeSi and Cr₃Si lay about 0.1 to 0.2 eV per atom above measured ones, but those of Pt's alloys with Cr or Fe (CrPt₃, FePt, FePt₃ and Fe₃Pt) lay about as far below. A frozen 4f shell overstates the lanthanides' contraction. In our r²SCAN tests against measured cells, insulators' volumes were typically 2% too large with Pr or Nd and 1 to 2% too small with Dy to Tm, against 0.5% too large with Y, La or Lu.", "r²SCAN can give a metal moments that are too large, or that the real one lacks, and can choose the wrong order."], "values": {"formation_energy_eV_per_atom": -0.279, "energy_above_hull_meV_per_atom": 0, "band_gap_eV": 0.0, "states_at_fermi_level_per_eV_per_atom": 0.41, "unenhanced_sommerfeld_coefficient_mJ_per_K2_per_mol_of_atoms": 0.96, "density_g_per_cm3": 8.19, "volume_Å3_per_atom": 14.22, "magnetic_order_without_4f_moments": "ferromagnetic", "kind_of_order_is_decided_in_this_method": true, "net_moment_without_4f_moments_μB_per_formula_unit": 13.11, "dimensions_of_bonding": 3, "is_polar": false, "nearest_neighbours_Å": {"Fe–Fe": 2.49, "Fe–Ga": 2.54, "Tb–Ga": 2.86}, "neighbours": {"Tb": "8 Ga (2 at 2.86, 2 at 2.98 and 4 at 2.99 Å) and 12 Fe (4 at 3.25 and 8 at 3.29 Å)", "Fe1": "4 Fe at 2.49 Å, 6 Ga (2 at 2.58, 2 at 2.62 and 2 at 2.64 Å) and 2 Tb at 3.25 Å [distorted icosahedron]", "Fe2": "4 Fe (2 at 2.49 and 2 at 2.50 Å), 6 Ga (2 at 2.54, 2 at 2.59 and 2 at 2.61 Å) and 2 Tb at 3.29 Å [icosahedron]", "Ga1": "6 Fe (4 at 2.59 and 2 at 2.62 Å), 7 Ga (1 at 2.85, 2 at 3.04 and 4 at 3.17 Å) and 1 Tb at 2.86 Å", "Ga2": "6 Fe (2 at 2.58 and 4 at 2.61 Å), 7 Ga (1 at 2.66, 2 at 2.85 and 4 at 3.17 Å) and 1 Tb at 2.98 Å", "Ga3": "6 Fe (4 at 2.54 and 2 at 2.64 Å), 5 Ga (2 at 2.85, 2 at 3.04 and 1 at 3.25 Å) and 2 Tb at 2.99 Å"}, "lowest_mixture_of_other_formulas": [{"formula": "Fe3Ga", "space_group": "Pm-3m", "share_of_atoms": 0.41, "formation_energy_eV_per_atom": -0.126, "structure_is_from": "the Materials Project"}, {"formula": "Fe3Ga4", "space_group": "C2/m", "share_of_atoms": 0.359, "formation_energy_eV_per_atom": -0.113, "structure_is_from": "the Materials Project"}, {"formula": "TbGa2", "space_group": "P6/mmm", "share_of_atoms": 0.231, "formation_energy_eV_per_atom": -0.785, "structure_is_from": "the Materials Project"}], "energy_above_that_mixture_meV_per_atom": -6}, "structure": {"cell": {"a": 5.009, "b": 8.564, "c": 8.62}, "sites": [["Tb", "2a", 0, 0, 0], ["Fe", "4h", 0, 0.2578, 0.5], ["Fe", "8k", 0.25, 0.25, 0.25], ["Ga", "4g", 0, 0.3337, 0], ["Ga", "4i", 0, 0, 0.346], ["Ga", "4j", 0.5, 0, 0.1887]], "relaxed_in": "r²SCAN", "before_relaxation": {"source": "a calculated one from the Materials Project", "space_group": "Immm", "cell": {"a": 5.007, "b": 8.55, "c": 8.614}, "sites": [["Tb", "2a", 0, 0, 0], ["Fe", "4h", 0, 0.2569, 0.5], ["Fe", "8k", 0.25, 0.25, 0.25], ["Ga", "4g", 0, 0.3344, 0], ["Ga", "4i", 0, 0, 0.3458], ["Ga", "4j", 0.5, 0, 0.187]]}}, "notes_on_the_results": {"notes": ["The formation energy is relative to hcp Tb (taken without spin, though weak 5d moments would lower it by about 20 meV per atom), ferromagnetic bcc Fe and α-Ga.", "The relaxed crystal is itself among the listed phases, one from the Materials Project, and the Materials Project or the COD lists a sample in its space group."]}, "run_times": {"relaxation_and_ground_state": ["The learned potential PET-OMat, first guess at the structure, which DFT may not use (13 atoms): 8 s on 4 vCPUs (AMD EPYC).", "Our DFT code, r²SCAN single point, 15 runs: from 8 s (13 atoms, 256 k-points, light settings) to 3.7 min (26 atoms, 128 k-points, spin-polarised, light settings) on 4 vCPUs, summing to 16 min.", "Our DFT code, r²SCAN single point, 3 runs (spin-polarised): from 51 s (52 atoms, 64 k-points, light settings) to 2.2 min (52 atoms, 144 k-points) on 16 vCPUs (AMD EPYC), summing to 4.1 min.", "Our DFT code, r²SCAN relaxation, 3 runs (spin-polarised): from 20 s (13 atoms, 256 k-points, 5 steps) to 67 s (26 atoms, 108 k-points, 6 steps) on 16 vCPUs, summing to 1.8 min.", "Our DFT code, r²SCAN relaxation, 2 runs (spin-polarised): 5 s (26 atoms, 108 k-points, 6 steps) and 8 s (52 atoms, 64 k-points, 5 steps) on one H100 GPU.", "Our DFT code, r²SCAN single point with band energies (13 atoms, 576 k-points, bands at 228 k-points, spin-polarised): 92 s on 4 vCPUs (Intel Xeon 6975P-C).", "Together these used 2.8 vCPU-hours and 13 s of an H100."]}}